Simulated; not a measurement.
{"formula": "AuAlS2", "space_group": "Pccm", "property": "electric field gradients and quadrupole couplings", "method": {"name": "r²SCAN+rVV10", "program": "dft", "known_error": "These runs use's own PAW data, which differ from the ground state's."}, "notes": ["The gradients are for atoms at rest. Vzz is the tensor's principal value of largest size. A coupling is the size of eQVzz/h, for the isotope's tabulated quadrupole moment Q (Stone, IAEA, INDC(NDS)-0833, 2021).", "Spin–orbit coupling is left out, which can move the gradients at and beside Au. In our tests it moved some heavy elements' by next to nothing, and Bi's in Bi₂Se₃ by over half.", "The remaining notes are on the crystal's structure and ground state.", "The gap in r²SCAN+rVV10 is typically 20 to 30% too narrow, by our tests.", "With spin–orbit coupling a gap in r²SCAN+rVV10 is usually too narrow, so it needn't be nearer the real one than the gap without."], "caution": "Some of these results are doubtful; see the notes after them.", "values": {"sites": {"Au": {"Vzz_1e21_V_per_m2": -44.2, "asymmetry": 0.36, "Vzz_axis": "towards a neighbouring S", "isotope": "197Au", "quadrupole_coupling_size_MHz": 585, "highest_NQR_line_MHz": 299}, "Al": {"Vzz_1e21_V_per_m2": -1.31, "asymmetry": 0.47, "isotope": "27Al", "quadrupole_coupling_size_MHz": 4.65, "highest_NQR_line_MHz": 1.34}, "S": {"Vzz_1e21_V_per_m2": 5.05, "asymmetry": 0.87, "isotope": "33S", "quadrupole_coupling_size_MHz": 8.47, "highest_NQR_line_MHz": 4.74}}}, "structure": {"cell": {"a": 4.531, "b": 6.5, "c": 5.992}, "sites": [["Au", "2a", 0, 0, 0], ["Al", "2g", 0, 0.5, 0.25], ["S", "4q", 0.2613, 0.3074, 0]], "relaxed_in": "r²SCAN+rVV10", "starting_structure": "a calculated one from the Alexandria database"}, "ground_state": {"method": "r²SCAN+rVV10", "program": "dft", "energy_above_hull_meV_per_atom": 65, "magnetic_order": "none"}, "notes_on_the_results": {"notes": ["By Löwdin's projections in the DFT code, Au's d orbitals hold 9.70 electrons, and dxy + dx²−y² − (dxz + dyz)/2 − dz² is +0.22, with z along the axis of Vzz. These counts move charge from anions to cations, so they compare only between sites with like neighbours, and to about 0.03 electron. A positive imbalance makes Vzz more positive, but uneven p orbitals, which aren't counted, often outweigh it.", "The gradient at Au is less sure than the known error says. Those of linear gold(I) were 11 to 38% too small, and those of square-planar gold(III) up to 1.9 mm/s off, most of all where the measured one is near zero.", "Where the asymmetry is near 1, Vzz's sign and axis say little.", "The remaining notes are on the crystal's structure and ground state.", "The crystal's relaxation moved far from the starting structure.", "The crystal lies 65 meV per atom above another structure of this formula, one from OQMD in space group R-3m."]}, "run_times": {"this_property": ["r²SCAN+rVV10 single point with electric field gradients (8 atoms, 240 k-points): 24 s on 4 vCPUs (Intel Xeon).", "r²SCAN+rVV10 single point (8 atoms, 240 k-points): 13 s on 4 vCPUs (AMD EPYC).", "Together these used 2.5 vCPU-minutes."]}}